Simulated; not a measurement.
{"formula": "BaIrGe2", "space_group": "Cmcm", "property": "orbital make-up of the electronic states", "method": {"name": "r²SCAN, with Löwdin's projections of the states", "program": "our DFT code", "known_error": "In our tests on 61 crystals, our DFT code and VASP agreed within 0.05 eV on a centre and 1 point on a share nine times in ten, but another choice of orbitals often changes a share by 10 to 60% of itself, and typically moves a centre by 0.1 eV, or by 0.3 for an early metal's d and 0.7 for a metal's p."}, "notes": ["Our DFT code projects the states on free atoms' orbitals, made orthogonal by Löwdin's method, and our own script averages over energy, so counts and shares are approximate.", "A shell's centre is the mean energy of the middle 80% of its filled states, over all its element's atoms, and its marks are the means around their 10% and 90% points. Its count includes its share of the bonds, so a formally empty shell has one too.", "Energies are from the Fermi level, and states are counted down to −12 eV, or −17 for Ba 5p, Ge 4s and Ge 4p. A shell may have gaps between its marks, so its centre is a mean and needn't be a level. Weight in a distant band can pull a mark far out, and the centre too.", "Densities of states are of both spins, and are converged to about 5%, except beside narrow peaks and in dips. Those at the Fermi level are averaged over about 0.1 eV, so beside a steep edge they take in its tail.", "The rest of the states lies in shells that aren't named, such as most elements' outer s, or in no orbital, as between the atoms. Most metals' empty p shells aren't projected on, so their neighbours' counts and shares take in part of that weight.", "The empty d shell of Ba is projected on for the shares, and not for the counts.", "The d shell of Ba is wide enough to take in part of the neighbours' states, so its weight at the Fermi level can be too high.", "These states are calculated without spin–orbit coupling, which would split Ba 5p and Ir 5d."], "caution": "The crystal's structure or ground state is in some doubt; see the notes after the results.", "values": {"filled_shells": {"Ba 5p": {"electrons_per_atom": 6.0, "centre_eV": -13.12, "lower_mark_eV": -13.4, "upper_mark_eV": -11.6}, "Ir 5d": {"electrons_per_atom": 8.2, "centre_eV": -2.6, "lower_mark_eV": -4.7, "upper_mark_eV": -1.0}, "Ge 4s": {"electrons_per_atom": 1.6, "centre_eV": -8.53, "lower_mark_eV": -10.5, "upper_mark_eV": -3.8}, "Ge 4p": {"electrons_per_atom": 3.0, "centre_eV": -2.87, "lower_mark_eV": -7.3, "upper_mark_eV": -0.5}}, "states_at_the_fermi_level_per_eV_per_atom": 0.51, "mean_states_per_eV_per_atom_in_ranges_from_the_fermi_level": {"−1.5 to 0 eV": 0.61, "−0.3 to 0 eV": 0.56, "0 to 0.3 eV": 0.5, "0 to 1.5 eV": 0.42}, "shares_at_the_fermi_level_percent": {"Ge 4p": 43, "Ir 5d": 26, "Ba 5d": 21, "Ge 4s": 4, "the rest": 6}, "states_at_the_fermi_level_per_eV_per_atom_of_its_element": {"Ba 5d": 0.43, "Ir 5d": 0.53, "Ge 4s": 0.039, "Ge 4p": 0.44}}, "structure": {"cell": {"a": 4.729, "b": 17.648, "c": 4.385}, "sites": [["Ba", "4c", 0, 0.1057, 0.25], ["Ir", "4c", 0, 0.3164, 0.25], ["Ge", "4c", 0, 0.4565, 0.25], ["Ge", "4c", 0, 0.7513, 0.25]], "relaxed_in": "r²SCAN", "starting_structure": "a calculated one from the Open Quantum Materials Database"}, "ground_state": {"method": "r²SCAN", "program": "our DFT code", "energy_above_hull_meV_per_atom": 82, "magnetic_order": "none"}, "notes_on_the_results": {"notes": ["Within 1.5 eV of the Fermi level the density of states, per eV and atom and averaged over about 0.1 eV, is highest (0.82) at −0.90 eV. Within 1.5 eV of the Fermi level it is lowest (0.29) at +1.25 eV.", "The remaining notes are on the crystal's structure and ground state.", "Another structure of this formula, one from Alexandria in space group Cmcm too but with its atoms arranged differently, lies 19 meV per atom below the crystal."]}, "run_times": {"this_property": ["Our DFT code, r²SCAN single point with density of states, 2 runs (8 atoms, 8×8×8 k-mesh, 15×15×15 k-mesh for the density of states): 28 to 49 s each on 16 vCPUs.", "Of these, the runs added for the analysis of the shells (methods run: r²SCAN) used 7.5 vCPU-minutes.", "Of these, the runs added for the analysis of the Fermi level (methods run: r²SCAN) used 13 vCPU-minutes.", "A calculation may also rest on runs that weren't added for it."]}}